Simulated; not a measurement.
{"formula": "Cs2Ni2PdS4", "space_group": "Fmmm", "property": "relaxed structure and formation energy", "method": {"name": "r²SCAN+rVV10", "program": "dft"}, "notes": ["A learned potential took the relaxation's first steps, and DFT finished it. No distortion of lower symmetry was looked for, except any that an order of spins or orbitals brings, so the crystal may be unstable against one.", "The hull is built from a list of measured and predicted phases of these elements, in the same method. Most of those were relaxed by a learned potential and then loosely by DFT, which in a few left the potential's cell as it was.", "In our tests the cohesive energies of 22 transition metals missed by 0.4 eV per atom on average, and a compound carries its elements' errors in proportion.", "Our list of phases has no other structure of this formula, so none was compared.", "The gap in r²SCAN+rVV10 is typically 20 to 30% too narrow, by our tests."], "values": {"formation_energy_eV_per_atom": -0.9, "energy_above_hull_meV_per_atom": 4, "cohesive_energy_eV_per_atom": 4.03, "band_gap_eV": 1.24, "gap_is_direct": false, "least_direct_gap_eV": 1.33, "density_g_per_cm3": 4.71, "volume_Å3_per_atom": 24.2, "magnetic_order": "none", "dimensions_of_bonding": 3, "is_polar": false, "nearest_neighbours_Å": {"Ni–S": 2.21, "Pd–S": 2.35, "Cs–S": 3.49}, "neighbours": {"Cs": "8 S (2 at 3.49, 4 at 3.59 and 2 at 3.77 Å), 2 Pd at 3.75 Å and 4 Ni at 3.79 Å", "Ni": "4 S at 2.21 Å [NiS₄ square, angles 82 to 98°]", "Pd": "4 S at 2.35 Å [PdS₄ square, angles 76 to 104°]", "S": "2 Ni at 2.21 Å, 1 Pd at 2.35 Å and 4 Cs (1 at 3.49, 2 at 3.59 and 1 at 3.77 Å)"}, "shortest_distances_of_other_pairs_Å": {"Ni–Ni": 2.96, "Ni–Pd": 3.0, "Cs–Cs": 3.83}, "lowest_mixture_of_other_formulas": [{"formula": "Cs2Ni3S4", "space_group": "Fmmm", "share_of_atoms": 0.667, "formation_energy_eV_per_atom": -0.908, "structure_is_from": "the Materials Project"}, {"formula": "Cs2Pd3S4", "space_group": "Fmmm", "share_of_atoms": 0.333, "formation_energy_eV_per_atom": -0.896, "structure_is_from": "the Materials Project"}], "energy_above_that_mixture_meV_per_atom": 4}, "structure": {"cell": {"a": 5.914, "b": 10.462, "c": 14.082}, "sites": [["Cs", "8i", 0, 0, 0.3363], ["Ni", "8e", 0.25, 0.25, 0], ["Pd", "4a", 0, 0, 0], ["S", "16m", 0, 0.1768, 0.103]], "relaxed_in": "r²SCAN+rVV10", "before_relaxation": {"source": "a calculated one from the Open Quantum Materials Database", "space_group": "Fmmm", "cell": {"a": 6.045, "b": 10.56, "c": 14.537}, "sites": [["Cs", "8i", 0, 0, 0.3394], ["Ni", "8e", 0.25, 0.25, 0], ["Pd", "4a", 0, 0, 0], ["S", "16m", 0, 0.1783, 0.0994]]}}, "notes_on_the_results": {"notes": ["Through its 4 S, Ni shares edges with 2 Ni and 2 Pd. Through its 4 S, Pd shares edges with 4 Ni. That count leaves out Cs.", "The formation energy is relative to bcc Cs, ferromagnetic fcc Ni, fcc Pd (ferromagnetic in r²SCAN+rVV10, unlike the real metal; the moments lower that metal by about 10 meV per Pd atom) and orthorhombic S₈.", "The relaxed crystal is itself among the listed phases, one from OQMD.", "No moments survive from a start with parallel spins.", "The band gap is indirect, from a point near k = (0.69, 0, 0) to a point near k = (0.17, 0.61, 1). At their nearest, the two edges' k-points lie 0.28 Å⁻¹ apart. The least direct gap lies at a point near k = (0.17, 0.61, 1). Here k is in the reciprocal axes of the conventional cell."], "on_the_method": {"known_error": "On compounds with a large volume per atom in our tests, it missed measured formation enthalpies by 0.06 eV per atom and volumes by 1.7% on average. Its competing phases and elements may have used any of our builds. Put on one zero, their energies agreed within 0.13 meV per atom in nine of ten, but about one magnetic run in fifty ended in another state."}}, "run_times": {"relaxation_and_ground_state": ["The learned potential PET-OMat, first guess at the structure, which DFT may not use (9 atoms): 10 s on 4 vCPUs (AMD EPYC).", "r²SCAN+rVV10 single point, 2 runs (9 atoms): 17 s (48 k-points, spin-polarised) and 18 s (240 k-points) on 4 vCPUs (Intel Xeon).", "r²SCAN+rVV10 relaxation (9 atoms, 48 k-points, 7 steps): 13 s on 4 vCPUs (AMD EPYC).", "r²SCAN+rVV10 single point with band energies, 3 runs (9 atoms, 48 k-points): from 6 s (bands at 10 k-points) to 16 s (bands at 60 k-points) on 4 vCPUs (Intel Xeon), summing to 33 s.", "Together these used 6.1 vCPU-minutes."]}}